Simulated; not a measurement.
{"formula": "Sc4NS", "space_group": "C2/m", "property": "plasma frequency and Fermi velocity", "method": {"name": "r²SCAN", "program": "The DFT code and BoltzTraP2 26.3.1", "known_error": "In our tests on 28 metals, its plasma frequencies missed the measured ones by 13% in the median and were mostly too high, most of all in the magnets Fe and FeSn, at 1.7 and 2.6 times the measured."}, "notes": ["BoltzTraP2 interpolated the bands from 1429 irreducible k-points. The sums over the Fermi surface are at 300 K, without spin–orbit coupling. The plasma frequency is Drude's, unscreened. All electrons are taken to have one mean free path λ, which isn't calculated. Correlations that make electrons heavier are left out.", "These are the figures of the magnetic order that is given, and can change much with that order."], "caution": "The crystal's structure or ground state is in some doubt; see the notes after the results.", "structure": {"cell": {"a": 11.021, "b": 3.383, "c": 6.027, "beta": 100.27}, "sites": [["Sc", "4i", 0.125, 0, 0.3353], ["Sc", "4i", 0.384, 0, 0.1019], ["N", "2a", 0, 0, 0], ["S", "2d", 0, 0.5, 0.5]], "relaxed_in": "r²SCAN", "starting_structure": "a calculated one from the Alexandria database"}, "values": {"plasma_frequency_eV": 1.64, "rms_fermi_velocity_1e5_m_per_s": 2.38, "resistivity_times_mean_free_path_1e-16_ohm_m2": 48.5, "lowest_plasma_frequency_eV": 0.66, "highest_plasma_frequency_eV": 2.53, "resistivity_times_mean_free_path_along_best_axis_1e-16_ohm_m2": 22.5, "resistivity_times_mean_free_path_along_worst_axis_1e-16_ohm_m2": 205}, "ground_state": {"method": "r²SCAN", "program": "dft", "energy_above_hull_meV_per_atom": 85, "magnetic_order": "antiferromagnetic"}, "notes_on_the_results": {"notes": ["The plasma frequency is 2.53 eV along b, 1.10 along c and 0.66 normal to the bc plane, with a root mean square of 1.64. On their own k-mesh, these sums have 0.33 states per eV and atom at the Fermi level.", "The resistivity times λ is 22.5 × 10⁻¹⁶ Ω m² along b, 80.0 along c and 205 normal to the bc plane, with a harmonic mean of 48.5.", "The remaining notes are on the crystal's structure and ground state.", "Only some starts reach its moments, and DFT often gives such a metal moments that the real one lacks, so this one's may not be real."]}, "run_times": {"this_property": ["r²SCAN single point with band energies, 5 runs (6 atoms, 864 k-points, spin-polarised): from 30 s (bands at 214 k-points) to 48 s (bands at 1,429 k-points) on 16 vCPUs (AMD EPYC), summing to 3.2 min.", "BoltzTraP2, band interpolation and Boltzmann transport, 3 runs (6 atoms, 8 bands): from 4 s (214 irreducible k-points) to 9 s (1,429 irreducible k-points) on 4 vCPUs (AMD EPYC), summing to 17 s.", "Together these used 52 vCPU-minutes."]}}